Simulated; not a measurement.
{"formula": "K2TlCdCl5", "space_group": "Immm", "property": "band gap", "method": {"name": "HSE06, without phonons or spin–orbit coupling, but for the values that name the coupling", "program": "dft", "known_error": "In our tests on ten halides of Tl or Pb, HSE06 without spin–orbit coupling missed the measured gap by 0.3 eV on average, either way."}, "notes": ["The change that spin–orbit coupling makes to the gap is from HSE06 made self-consistent with it.", "In our tests on five halides of Tl or Pb, HSE06's gap with the coupling was 0.4 to 1.0 eV narrower than the measured one.", "Coordinates of k are in the reciprocal axes of the conventional cell."], "values": {"band_gap_eV": 5.18, "gap_type": "direct", "valence_top_at": "zone-boundary point k = (0, 0, 1)", "conduction_bottom_at": "zone-boundary point k = (0, 0, 1)", "least_direct_gap_eV": 5.18, "band_gap_with_spin_orbit_eV": 4.8, "gap_type_with_spin_orbit": "indirect", "least_direct_gap_with_spin_orbit_eV": 4.88}, "structure": {"cell": {"a": 5.004, "b": 7.23, "c": 14.8}, "sites": [["K", "4i", 0, 0, 0.2948], ["Tl", "2b", 0, 0.5, 0.5], ["Cd", "2d", 0.5, 0, 0.5], ["Cl", "2c", 0.5, 0.5, 0], ["Cl", "8l", 0, 0.2477, 0.1278]], "relaxed_in": "r²SCAN+rVV10", "starting_structure": "a calculated one from the Alexandria database"}, "ground_state": {"method": "r²SCAN+rVV10", "program": "dft", "energy_above_hull_meV_per_atom": 57, "band_gap_eV": 4.34, "band_gap_with_spin_orbit_eV": 3.96, "magnetic_order": "none"}, "run_times": {"this_property": ["HSE06 single point with band energies, 2 runs (9 atoms): 10 s (16 k-points, bands at 1 k-point) and 18 s (32 k-points, bands at 3 k-points) on 16 vCPUs (Intel Xeon).", "HSE06+SOC single point with band energies (9 atoms, 16 k-points, bands at 1 k-point): 60 s on 16 vCPUs (Intel Xeon).", "Together these used 23 vCPU-minutes."]}}